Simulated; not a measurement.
{"formula": "LaTiNbIr2", "space_group": "I-4m2", "property": "surface energy and work function", "of": {"face": "(1 0 3)", "terminations": ["Ti, with Ir at 0.35 Å beneath it as cut", "Nb, with Ir at 0.35 Å beneath it as cut"]}, "method": {"name": "r²SCAN on a slab", "program": "dft", "known_error": "In our r²SCAN tests, work functions were 0.2 eV too low on average and up to 0.7 (37 faces of 16 crystals), and five elements' mean surface energies within 21% of measurement; compounds' are untested."}, "notes": ["The surface stress is rough: in our test on one face of a metal, it went from 0.8 to 1.9 N/m with the mesh and the thickness.", "The cut breaks 10.7 La–Ir (3.39 Å), 8.0 La–Nb (3.45 Å), 8.0 La–Ti (3.45 Å), 5.3 Ti–Nb (3.12 Å), 2.7 Ir–Ir (2.67 Å), 2.7 Nb–Ir (2.57 Å) and 2.7 Ti–Ir (2.57 Å) bonds per nm², for the two new faces together.", "The slab's two sides differ, so its energy and stress are their means, and any pair of numbers is in the order of the terminations.", "The slab is bare and stoichiometric. A learned potential (PET-OMat) chose its cut and starting positions, from which r²SCAN relaxed it, with its middle held. A reconstruction may have been missed, and no other thickness was tried.", "The values leave out spin–orbit coupling."], "structure": {"cell": {"a": 4.409, "c": 10.61}, "sites": [["La", "2a", 0, 0, 0], ["Ti", "2c", 0, 0.5, 0.25], ["Nb", "2d", 0, 0.5, 0.75], ["Ir", "4e", 0, 0, 0.3742]], "relaxed_in": "r²SCAN", "starting_structure": "a calculated one from the Alexandria database", "slab": {"atoms": 30, "thickness_A": 16.6, "surface_cell": {"a": 4.41, "b": 8.76, "gamma": 104.6}}}, "values": {"mean_surface_energy_J_per_m2": 1.78, "work_function_eV": [3.35, 3.34], "mean_tensile_surface_stress_averaged_over_directions_N_per_m": 2.3, "outer_atoms_move_out_from_slab_middle_A": [{"Ti": 0.03}, {"Nb": 0.06}]}, "ground_state": {"method": "r²SCAN", "program": "dft", "energy_above_hull_meV_per_atom": 0, "magnetic_order": "none"}, "run_times": {"this_property": ["The learned potential PET-OMat, first guess at the structure, which DFT may not use (5 atoms): 9 s on 4 vCPUs (AMD EPYC).", "The learned potential PET-OMat, screening and relaxations of candidate slabs, 3 runs (at most 112 atoms): from 34 s (1 face) to 3.1 min (13 faces) on 16 vCPUs (AMD EPYC), summing to 4.2 min.", "r²SCAN relaxation in a fixed cell, 5 runs (cell with vacuum): from 24 s (15 atoms, 81 k-points, 5 steps) to 2.9 min (40 atoms, 36 k-points, 6 steps) on 16 vCPUs (AMD EPYC), summing to 6.8 min.", "r²SCAN single point, 7 runs: from 31 s (10 atoms, 1,040 k-points) to 2.5 min (40 atoms, 65 k-points, cell with vacuum) on 16 vCPUs, summing to 8.6 min.", "r²SCAN single point, 3 runs (5 atoms): from 34 s (13×13×13 k-mesh) to 2.3 min (2,184 k-points) on 4 vCPUs (AMD EPYC), summing to 4.5 min.", "Together these used 5.6 vCPU-hours.", "These runs were for 5 cuts of its faces together."]}}